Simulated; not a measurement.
{"material": "amorphous SiO₂/largely crystalline HfO₂ with an oxide layer of 75% Ac and 25% Pb", "family": "dipole layers between amorphous silica and largely crystalline hafnia", "design": {"dopant": "Pb", "codopant": "Ac", "share": 75}, "added_cations_1e14_per_cm2": {"Ac": 5.44, "Pb": 1.81}, "method": "Learned potentials made this structure. NEP89 quenched the two films, and PET-MAD relaxed them, and then, with every mass set to 25 u, melted the middle of the stack at 5000 K, held it at 3200 K for 4.5 ps, cooled it to 1400 K in 9 ps and then to 100 K, and relaxed it. r²SCAN at 500 eV (PAW, Γ point, dipole correction) then relaxed it for up to 12 steps, towards 0.12 eV/Å. Atoms tagged 0 stayed where the potentials put them, and those tagged 2 moved as one body. The undoped stacks' and crystalline oxides' values were calculated beforehand in the DFT code, with the same PAW files. A threshold shift is the vacuum step of a blank, which is the same stack with a layer of HfO₂, less this stack's.", "check_against_measurements": "This method missed its check: for six elements, differences between mean shifts were 0.32 V off, where 0.25 was allowed and predicting no change gives 0.44. That supports a large change's direction, and not its size. The other quantities are unchecked. No measured shift was compared for Ac. No measured shift was compared for Pb.", "limits": "There is no silicon channel, gate metal or fixed charge, and the layer was put at the interface by hand. The potentials have no explicit long-range electrostatics. PET-MAD's energies favour large dipoles more than r²SCAN's do, so it probably exaggerates differences between layers. The slab's free faces can set its gap. The melt's height is fixed by an assumed volume for each oxide, which the added thickness mostly repeats.", "note": "This is one small glass. Its step scatters from glass to glass by 0.6 to 1.2 V, depending on the layer, so only the mean of many is a prediction. A state's shares are as the DFT code divides it among the atoms, and another division would give other shares.", "zero_of_the_shifts": "The blank only adds HfO₂ to HfO₂, which should shift nothing, yet its vacuum step lies 0.26 ± 0.05 V from that of the stack with no layer, for an unknown cause. So the zero of these shifts is unsure by about that much, and those from the blank were mostly more negative than the measured ones.", "threshold_shift_of_all_cells_V": {"mean": -0.815, "standard_error": 0.072, "cells": 127, "mean_from_the_stack_with_no_layer": -0.549}, "r2SCAN": {"vacuum_step_hafnia_less_silica_eV": -0.176, "slab_gap_eV": 3.856, "highest_filled_state_shares": {"O": 0.95, "Si": 0.0, "Hf": 0.05, "Ac": 0.0, "Pb": 0.0}, "lowest_empty_state_shares": {"O": 0.46, "Si": 0.01, "Hf": 0.1, "Ac": 0.05, "Pb": 0.39}, "threshold_shift_V": -1.247, "largest_force_left_eV_per_angstrom": 0.167, "dopants": {"Ac": {"effective_coordination_number": 5.95, "oxygen_bond_angstrom": 2.549, "share_of_its_oxygens_on_Si": 0.46, "share_of_its_oxygens_on_Hf": 0.75}, "Pb": {"effective_coordination_number": 2.72, "oxygen_bond_angstrom": 2.278, "share_of_its_oxygens_on_Si": 0.57, "share_of_its_oxygens_on_Hf": 0.57}}, "Si_O_Si_bridges": 38, "oxygens_on_one_Si": 20, "O_O_bonds": 0}, "structure_from_the_learned_potentials": {"cell_angstrom": [10.5, 10.5, 30.0], "elements": "O O Si O O O O O O Si Si O Si Si Si O O O Si O O O Si O O O Si Si O O Si O O O Si O Si O O Si O O O O O Si O Si O Si Si O O Si Si Si O O O O O Si O O O O Si Si O O O O Hf Hf O Hf O O Hf O Hf O O Hf Hf O Hf O Hf O O O O O O Hf O O O O O Hf O Hf O O Hf Hf O O Hf O O O O O O O O O Hf O O O O Hf O O Hf Hf Hf O O Hf O Hf Hf O O O O O Hf O Ac Ac O O O O O Ac Ac Ac O O O O Pb O O Ac Pb", "tags": "1000010001111101010001000001111010010001110111011001110010010001001010101112121211112221212222111111221111212121222121221211221211112222222211221111111111111111111", "positions_angstrom": [[5.185, 4.379, 10.204], [2.27, 1.735, 8.464], [4.449, 5.534, 6.266], [8.019, 7.15, 5.273], [8.524, 3.012, 6.498], [9.608, 5.962, 9.997], [5.318, 6.712, 5.525], [0.569, 9.319, 8.714], [6.514, 10.289, 7.764], [2.739, 0.744, 9.653], [0.823, 0.814, 12.204], [6.014, 8.547, 9.956], [9.089, 2.022, 16.56], [0.628, 0.045, 17.576], [6.81, 8.898, 8.581], [7.624, 3.592, 13.672], [5.598, 1.404, 5.901], [8.338, 9.147, 9.237], [6.651, 0.181, 6.166], [6.735, 7.722, 7.471], [9.37, 0.597, 7.917], [1.489, 0.3, 18.955], [8.494, 4.187, 7.61], [1.124, 5.967, 8.389], [9.398, 8.479, 6.964], [2.342, 7.92, 7.242], [1.857, 1.486, 6.876], [9.765, 4.329, 10.116], [4.098, 1.257, 10.352], [9.684, 0.856, 12.036], [8.069, 4.645, 12.552], [7.057, 4.287, 8.311], [4.656, 6.745, 11.341], [2.818, 5.676, 6.172], [5.484, 4.293, 8.656], [2.264, 4.844, 14.531], [4.62, 2.615, 6.398], [8.17, 0.663, 5.729], [8.886, 5.684, 7.194], [5.397, 8.196, 11.467], [1.534, 2.106, 12.916], [6.744, 5.383, 11.998], [1.88, 10.378, 6.644], [6.262, 8.148, 12.85], [4.202, 8.526, 16.357], [0.811, 6.028, 9.974], [4.791, 5.529, 7.861], [2.859, 6.253, 15.063], [4.402, 9.507, 11.752], [1.972, 9.331, 7.877], [1.638, 6.504, 6.922], [8.733, 3.758, 11.242], [8.359, 0.179, 19.068], [5.173, 5.207, 11.609], [9.27, 1.555, 6.594], [6.573, 7.714, 5.851], [1.527, 0.635, 10.721], [0.367, 1.914, 6.317], [4.869, 4.063, 5.666], [1.201, 9.996, 13.089], [4.868, 2.918, 8.0], [9.285, 6.987, 6.312], [3.149, 9.836, 8.869], [4.321, 4.288, 12.606], [9.59, 3.572, 8.638], [6.321, 9.27, 5.379], [4.863, 0.595, 11.608], [9.541, 9.507, 8.22], [0.855, 4.414, 10.487], [3.066, 2.214, 6.079], [1.363, 7.1, 10.969], [0.346, 6.641, 5.921], [4.552, 4.683, 20.494], [8.168, 4.53, 20.575], [10.286, 0.53, 21.108], [3.164, 0.678, 23.189], [5.359, 0.836, 18.98], [8.414, 9.77, 22.711], [5.093, 9.884, 20.479], [6.662, 7.364, 24.724], [3.698, 7.638, 18.152], [8.738, 0.786, 15.531], [10.068, 5.506, 20.778], [7.19, 1.798, 19.392], [10.163, 5.925, 23.201], [3.16, 4.551, 24.674], [8.417, 3.261, 24.297], [3.49, 8.632, 20.046], [4.915, 8.512, 24.295], [9.859, 7.708, 15.165], [1.415, 7.042, 22.908], [4.912, 1.796, 22.904], [4.914, 7.044, 22.906], [3.162, 9.802, 24.657], [5.975, 10.01, 15.016], [8.627, 9.585, 20.662], [10.41, 1.486, 17.412], [3.157, 0.429, 21.074], [8.419, 8.094, 19.116], [10.39, 8.445, 20.665], [10.162, 7.364, 24.723], [3.164, 5.925, 23.201], [10.31, 6.358, 17.385], [10.09, 6.918, 19.299], [6.793, 0.617, 21.095], [8.98, 2.842, 19.991], [6.663, 5.928, 23.198], [3.028, 3.184, 13.684], [10.168, 2.111, 24.717], [2.6, 6.466, 16.692], [8.414, 8.515, 24.296], [6.694, 8.582, 20.914], [8.419, 4.52, 22.718], [1.418, 1.795, 22.899], [1.409, 9.767, 22.71], [6.375, 3.498, 20.096], [6.666, 9.807, 24.667], [3.162, 5.787, 21.148], [4.919, 9.768, 22.711], [10.168, 4.554, 24.675], [1.689, 9.494, 20.527], [3.164, 2.108, 24.724], [1.667, 9.989, 16.444], [5.578, 8.619, 18.628], [4.909, 4.518, 22.718], [4.913, 3.261, 24.299], [7.019, 7.346, 16.023], [6.664, 4.554, 24.669], [0.854, 7.847, 16.489], [6.637, 7.114, 19.525], [5.635, 7.983, 14.852], [6.52, 5.818, 21.09], [8.412, 7.044, 22.906], [10.166, 0.676, 23.191], [6.664, 2.114, 24.72], [1.414, 8.511, 24.295], [6.664, 0.678, 23.192], [3.166, 7.362, 24.727], [10.163, 9.805, 24.666], [8.415, 1.795, 22.904], [8.116, 5.691, 18.952], [1.57, 7.875, 18.647], [1.416, 3.26, 24.297], [1.414, 4.516, 22.716], [8.702, 5.558, 15.707], [0.897, 2.768, 20.582], [4.453, 1.348, 12.98], [9.111, 5.717, 13.164], [3.428, 2.112, 15.261], [6.487, 0.694, 11.518], [1.919, 7.541, 14.564], [7.131, 1.3, 13.849], [0.093, 7.801, 12.866], [7.658, 9.559, 17.046], [4.848, 6.085, 18.913], [7.682, 2.125, 17.425], [4.382, 6.456, 14.585], [3.26, 3.309, 19.736], [8.309, 1.341, 10.312], [10.111, 9.284, 17.497], [9.476, 3.408, 15.929], [3.215, 10.308, 14.635], [3.566, 1.813, 18.096]]}, "structure_after_r2SCAN": {"cell_angstrom": [10.5, 10.5, 30.0], "elements": "O O Si O O O O O O Si Si O Si Si Si O O O Si O O O Si O O O Si Si O O Si O O O Si O Si O O Si O O O O O Si O Si O Si Si O O Si Si Si O O O O O Si O O O O Si Si O O O O Hf Hf O Hf O O Hf O Hf O O Hf Hf O Hf O Hf O O O O O O Hf O O O O O Hf O Hf O O Hf Hf O O Hf O O O O O O O O O Hf O O O O Hf O O Hf Hf Hf O O Hf O Hf Hf O O O O O Hf O Ac Ac O O O O O Ac Ac Ac O O O O Pb O O Ac Pb", "tags": "1000010001111101010001000001111010010001110111011001110010010001001010101112121211112221212222111111221111212121222121221211221211112222222211221111111111111111111", "positions_angstrom": [[5.111, 4.349, 10.179], [2.27, 1.735, 8.464], [4.449, 5.534, 6.266], [8.019, 7.15, 5.273], [8.524, 3.012, 6.498], [9.598, 5.939, 9.979], [5.318, 6.712, 5.525], [0.569, 9.319, 8.714], [6.514, 10.289, 7.764], [2.922, 0.783, 9.61], [0.998, 0.771, 12.187], [6.006, 8.568, 9.931], [9.18, 2.076, 16.199], [0.717, 0.109, 17.365], [6.81, 8.898, 8.581], [7.578, 3.86, 13.741], [5.598, 1.404, 5.901], [8.341, 9.12, 9.227], [6.651, 0.181, 6.166], [6.735, 7.722, 7.471], [9.37, 0.597, 7.917], [1.648, 0.415, 18.671], [8.494, 4.187, 7.61], [1.124, 5.967, 8.389], [9.398, 8.479, 6.964], [2.342, 7.92, 7.242], [1.857, 1.486, 6.876], [9.787, 4.314, 10.122], [4.414, 1.144, 10.144], [9.913, 0.644, 11.852], [8.103, 4.742, 12.514], [7.057, 4.287, 8.311], [4.658, 6.737, 11.266], [2.818, 5.676, 6.172], [5.484, 4.293, 8.656], [2.302, 4.787, 14.414], [4.62, 2.615, 6.398], [8.17, 0.663, 5.729], [8.886, 5.684, 7.194], [5.433, 8.167, 11.438], [1.574, 2.004, 13.092], [6.824, 5.394, 11.762], [1.88, 10.378, 6.644], [6.369, 8.036, 12.743], [4.128, 8.525, 16.124], [0.798, 6.046, 9.976], [4.791, 5.529, 7.861], [2.827, 6.236, 14.875], [4.501, 9.508, 11.775], [1.972, 9.331, 7.877], [1.638, 6.504, 6.922], [8.817, 3.742, 11.303], [8.358, 0.146, 18.633], [5.225, 5.222, 11.548], [9.27, 1.555, 6.594], [6.573, 7.714, 5.851], [1.849, 0.789, 10.788], [0.367, 1.914, 6.317], [4.869, 4.063, 5.666], [1.387, 9.904, 12.966], [4.868, 2.918, 8.0], [9.285, 6.987, 6.312], [3.149, 9.836, 8.869], [4.478, 4.283, 12.612], [9.59, 3.572, 8.638], [6.321, 9.27, 5.379], [4.978, 0.593, 11.568], [9.541, 9.507, 8.22], [0.881, 4.427, 10.467], [3.066, 2.214, 6.079], [1.307, 7.156, 10.943], [0.346, 6.641, 5.921], [4.692, 4.664, 20.129], [8.271, 4.504, 20.202], [10.394, 0.514, 20.734], [3.294, 0.645, 22.824], [5.438, 0.871, 18.637], [8.544, 9.737, 22.345], [5.215, 9.879, 20.108], [6.792, 7.332, 24.358], [3.791, 7.602, 17.931], [8.709, 0.911, 15.153], [10.179, 5.471, 20.463], [7.282, 1.804, 18.985], [10.293, 5.893, 22.835], [3.29, 4.519, 24.308], [8.547, 3.228, 23.931], [3.602, 8.62, 19.795], [5.045, 8.48, 23.929], [9.757, 7.976, 15.17], [1.545, 7.009, 22.542], [5.042, 1.763, 22.538], [5.044, 7.011, 22.54], [3.292, 9.769, 24.292], [5.965, 9.955, 14.834], [8.714, 9.609, 20.274], [10.394, 1.47, 17.149], [3.279, 0.435, 20.731], [8.546, 8.059, 18.814], [10.493, 8.445, 20.394], [10.292, 7.331, 24.358], [3.294, 5.892, 22.835], [10.494, 6.345, 17.163], [10.23, 6.928, 19.058], [6.944, 0.609, 20.719], [9.071, 2.823, 19.604], [6.793, 5.895, 22.832], [3.128, 3.188, 13.598], [10.298, 2.078, 24.351], [2.681, 6.426, 16.506], [8.544, 8.483, 23.93], [6.809, 8.571, 20.562], [8.549, 4.487, 22.352], [1.548, 1.763, 22.533], [1.539, 9.734, 22.344], [6.482, 3.474, 19.779], [6.796, 9.775, 24.301], [3.302, 5.774, 20.787], [5.049, 9.736, 22.346], [10.298, 4.521, 24.309], [1.79, 9.51, 20.2], [3.294, 2.075, 24.358], [1.666, 10.075, 16.166], [5.635, 8.62, 18.326], [5.039, 4.485, 22.352], [5.043, 3.228, 23.933], [6.94, 7.237, 15.904], [6.794, 4.522, 24.303], [0.942, 7.888, 16.313], [6.754, 7.122, 19.156], [5.63, 7.944, 14.708], [6.66, 5.818, 20.722], [8.542, 7.012, 22.54], [10.296, 0.644, 22.825], [6.794, 2.081, 24.354], [1.544, 8.478, 23.929], [6.794, 0.646, 22.826], [3.296, 7.329, 24.361], [10.293, 9.773, 24.3], [8.545, 1.762, 22.538], [8.233, 5.649, 18.566], [1.702, 7.9, 18.43], [1.546, 3.227, 23.931], [1.544, 4.483, 22.35], [8.745, 5.505, 15.671], [1.044, 2.775, 20.211], [4.285, 1.402, 12.772], [9.131, 5.842, 13.07], [4.017, 2.304, 15.104], [6.57, 0.802, 11.819], [1.769, 7.436, 14.413], [6.5, 1.795, 14.284], [-0.104, 7.978, 12.751], [8.018, 9.439, 16.55], [4.986, 6.046, 18.568], [7.724, 2.31, 17.007], [4.287, 6.543, 14.277], [3.383, 3.318, 19.374], [8.321, 1.325, 10.519], [10.304, 9.289, 17.478], [9.751, 3.437, 15.659], [3.262, 10.263, 14.458], [3.665, 1.831, 17.739]]}, "run_times": ["melt and quench of 2 cells with the learned potential PET-MAD, 64 runs (163 atoms): 2,033 to 6,212 s each on 4 vCPUs (AMD EPYC, Intel Xeon).", "r²SCAN relaxation, 128 runs (163 atoms): 341 to 1,994 s each on 16 vCPUs (AMD EPYC, Intel Xeon).", "HSE06 single point, 4 runs (163 atoms): 802 to 1,280 s each on 16 vCPUs (AMD EPYC, Intel Xeon)."]}